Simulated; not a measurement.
{"formula": "NdAuSn", "space_group": "P6_3/mmc", "property": "band gap", "method": {"name": "HSE06, without phonons or spin–orbit coupling", "program": "our DFT code", "known_error": "In our tests HSE06 closed several narrow gaps, of up to 0.3 eV, and an optical one of 0.75 eV. A zero can also be false where the real crystal has a lower symmetry."}, "notes": ["The remaining notes are on the crystal's structure and ground state.", "A real form can lie above another if it is made at high pressure or temperature. DFT can also misrank two forms, as r²SCAN puts rutile above anatase, and hcp Co above bcc.", "Nd is calculated as trivalent, with its 4f electrons held in the core, so their moment and levels are left out. Its PAW file is pslibrary's, regenerated with an added f projector that was set by agreement with VASP.", "The ground state's values with spin–orbit coupling are our DFT code's without it, plus the changes that VASP finds in r²SCAN, since our DFT code can't add it with our PAW files that hold 4f electrons in the core."], "structure": {"cell": {"a": 4.682, "c": 8.071}, "sites": [["Nd", "2a", 0, 0, 0], ["Au", "2c", "1/3", "2/3", 0.25], ["Sn", "2d", "1/3", "2/3", 0.75]], "relaxed_in": "r²SCAN", "starting_structure": "a calculated one from the Materials Project"}, "values": {"band_gap_eV": 0.0}, "ground_state": {"method": "r²SCAN", "program": "our DFT code", "energy_above_hull_meV_per_atom": 75, "band_gap_eV": 0.0, "band_gap_with_spin_orbit_eV": 0.0, "magnetic_order_without_4f_moments": "none"}, "notes_on_the_results": {"notes": ["The remaining notes are on the crystal's structure and ground state.", "The crystal lies 75 meV per atom above another structure of this formula, one built by analogy with a form of SmAuSn, in space group F-43m."]}, "run_times": {"this_property": ["Our DFT code, HSE06 single point with band energies (6 atoms, 144 k-points, bands at 3 k-points): 93 s on 16 vCPUs (AMD EPYC)."]}}